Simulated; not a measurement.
{"formula": "BiSc6Se4", "space_group": "Cmcm", "property": "plasma frequency and Fermi velocity", "method": {"name": "r²SCAN", "program": "The DFT code and BoltzTraP2 26.3.1", "known_error": "In our tests on 28 metals, its plasma frequencies missed the measured ones by 13% in the median and were mostly too high, most of all in the magnets Fe and FeSn, at 1.7 and 2.6 times the measured."}, "notes": ["BoltzTraP2 interpolated the bands from 1460 irreducible k-points. The sums over the Fermi surface are at 300 K, without spin–orbit coupling. The plasma frequency is Drude's, unscreened. All electrons are taken to have one mean free path λ, which isn't calculated. Correlations that make electrons heavier are left out."], "values": {"plasma_frequency_eV": 2.13, "rms_fermi_velocity_1e5_m_per_s": 2.32, "resistivity_times_mean_free_path_1e-16_ohm_m2": 27.1, "lowest_plasma_frequency_eV": 1.9, "highest_plasma_frequency_eV": 2.25, "resistivity_times_mean_free_path_along_best_axis_1e-16_ohm_m2": 23.3, "resistivity_times_mean_free_path_along_worst_axis_1e-16_ohm_m2": 32.3}, "structure": {"cell": {"a": 3.88, "b": 12.627, "c": 19.507}, "sites": [["Bi", "4c", 0, 0.1736, 0.25], ["Sc", "4a", 0, 0, 0], ["Sc", "4c", 0, 0.8507, 0.25], ["Sc", "8f", 0, 0.2681, 0.0958], ["Sc", "8f", 0, 0.453, 0.6633], ["Se", "8f", 0, 0.0877, 0.6232], ["Se", "8f", 0, 0.3586, 0.5387]], "relaxed_in": "r²SCAN", "starting_structure": "a calculated one from the Alexandria database"}, "ground_state": {"method": "r²SCAN", "program": "dft", "energy_above_hull_meV_per_atom": 45, "magnetic_order": "none"}, "notes_on_the_results": {"notes": ["The plasma frequency is 2.25 eV along b, 2.21 along a and 1.90 along c, with a root mean square of 2.13. On their own k-mesh, these sums have 0.70 states per eV and atom at the Fermi level.", "The resistivity times λ is 23.3 × 10⁻¹⁶ Ω m² along a, 27.2 along b and 32.3 along c, with a harmonic mean of 27.1."]}, "run_times": {"this_property": ["r²SCAN single point with band energies, 10 runs (22 atoms, 120 k-points): from 20 s (bands at 44 k-points) to 2.0 min (bands at 320 k-points) on 16 vCPUs (AMD EPYC), summing to 14 min.", "BoltzTraP2, band interpolation and Boltzmann transport, 5 runs (22 atoms, 12 bands): from 3 s (226 irreducible k-points) to 17 s (1,460 irreducible k-points) on 4 vCPUs (AMD EPYC), summing to 35 s.", "Together these used 3.8 vCPU-hours."]}}